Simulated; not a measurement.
{"formula": "Ag2Zr(SeO3)2F2", "space_group": "Cmce", "property": "point defect", "of": {"defect": "Ag vacancy", "site": ["Ag", "8e", 0.25, 0.2328, 0.25]}, "method": {"name": "DD-RSH-CAM supercell at one k-point, with the atoms held where r²SCAN left them after a search in PBEsol, and corrected for its size", "program": "VASP 6.6.1, with our DFT code for the band gap and the permittivities, and pydefect 0.10.1 for the correction"}, "notes": ["Charges from +1 to −1 were calculated, in a supercell of 104 atoms whose images lie 9.7 Å apart. There, at one mean-value k-point, away from Γ, VASP relaxed eleven defect structures with PBEsol, and then, with r²SCAN, the best at each charge that the defect held. A relaxation stops, often at its first step in the second functional, once it is predicted to gain under 4 meV more in the first or 8 meV in the second, and that gain is counted. One that runs out of steps may have up to 50 meV left. The size correction (after Kumagai and Oba) uses a static permittivity of 8.8 to 10.7 by axis. Of two sites it is on the one that is lowest at a charge of −1, by 0.23 eV in PBEsol. Its other charges were started only there, and on another site its levels may differ.", "VASP then ran DD-RSH-CAM on three of the defect's structures and on the perfect cell, with the atoms held. Those are the states that were stable in r²SCAN or might become so, and the hybrid hasn't tested any other charge. The valence-band top is the perfect cell's highest level, moved by r²SCAN's step from its k-point to the true top, and the gap of 5.5 eV is DD-RSH-CAM's by our DFT code. DD-RSH-CAM's share of exact exchange falls from 100% at short range to 26% at long range, which is the inverse of the crystal's electronic permittivity, and is half way between at 0.4 Å. Where a band edge is made of d levels whose shell isn't full, DD-RSH-CAM's gap can be far too wide: by 1 to 3 eV in the monoxides from MnO to NiO (Liu et al., 2020, J. Phys.: Condens. Matter 32, 015502). In our tests it is 0.7 eV too wide in TiO₂, whose shell is empty, and in LiCoO₂, whose cobalt has no moment, it is 6.5 eV where HSE06 gives 4.2.", "The remaining notes are on the crystal's structure and ground state.", "r²SCAN puts Cu's and Ag's filled d levels too high, so such a compound's gap is typically 0.8 to 1.5 eV too narrow, and can close."], "caution": "Some of these results are doubtful; see the notes after them.", "values": {"host_band_gap_eV": 5.54, "stable_charges": [0, -1], "transition_levels": [{"charges": "0/-1", "above_valence_band_eV": null, "below_conduction_band_eV": null}]}, "structure": {"cell": {"a": 7.404, "b": 31.432, "c": 6.29}, "sites": [["Ag", "8d", 0.2204, 0, 0], ["Ag", "8e", 0.25, 0.2328, 0.25], ["Zr", "8e", 0.25, 0.1193, 0.25], ["Se", "8f", 0, 0.0756, 0.6623], ["Se", "8f", 0, 0.182, 0.8721], ["O", "8f", 0, 0.0243, 0.7364], ["O", "8f", 0, 0.2353, 0.9161], ["O", "16g", 0.183, 0.0741, 0.491], ["O", "16g", 0.1823, 0.1685, 0.0259], ["F", "8f", 0, 0.0933, 0.1215], ["F", "8f", 0, 0.1453, 0.3869]], "relaxed_in": "r²SCAN", "starting_structure": "a measured one from the Crystallography Open Database"}, "ground_state": {"method": "r²SCAN", "program": "our DFT code", "energy_above_hull_meV_per_atom": 0, "magnetic_order": "none"}, "notes_on_the_results": {"notes": ["A carrier that is widely spread in r²SCAN isn't shown to be localised in the hybrid. In so small a cell its exchange with itself and the size correction then make its level too deep, so that isn't settled. In our tests such acceptors came out 0.15 to 0.35 eV deeper than measured.", "As the Fermi level rises through the gap, the defect's charge goes from 0 to −1. (0/−1) isn't settled, and came out 0.40 eV above the valence-band top and 5.14 eV below the conduction-band bottom. No positive state was found to be stable in the gap (though the crossing (+1/0) lies only 0.47 eV inside the valence band).", "Counting from the valence-band top, the study from r²SCAN's energies, in HSE06's gap of 3.8 eV, has (0/−1) not settled.", "At a charge of −1, its 6 nearest O (at first 2.35 to 2.80 Å away) move about 0.1 Å outwards. At a charge of 0, with one unpaired electron, its 6 nearest O (at first 2.35 to 2.80 Å away) move by up to 0.3 Å outwards.", "At a charge of +1, DD-RSH-CAM leaves a force of 2.1 eV/Å, net of any in the perfect cell, on an atom of a localised state that misses being stable by 0.47 eV, so that state might gain up to some tenths of an eV by relaxing."], "on_the_method": {"known_error": "This sort of defect wasn't checked systematically, but donors' levels deeper than 0.1 eV were 0.4 eV from measured ones on average, and anion vacancies' 0.2 eV."}}, "run_times": {"this_property": ["Our DFT code, r²SCAN DFPT permittivity and Born charges with their ground state (52 atoms, 32 k-points, further k-points of its own for the field's response): 82 s on 16 vCPUs (AMD EPYC).", "Our DFT code, RPA@r²SCAN dielectric matrix at one q-point with its ground state (52 atoms, 4 k-points, 3,053 empty bands, 100 eV screening cutoff): 4.6 min on 16 vCPUs (AMD EPYC).", "Our DFT code, DD-RSH-CAM single point (52 atoms, 12 k-points): 4.3 min on 32 vCPUs (AMD EPYC).", "Our DFT code, r²SCAN single point (52 atoms, 12 k-points): 22 s on 4 vCPUs (AMD EPYC).", "Our DFT code, HSE06 single point (52 atoms, 12 k-points): 2.9 min on 32 vCPUs (AMD EPYC).", "Our DFT code, r²SCAN single point with band energies (52 atoms, 32 k-points, bands at 4 k-points): 14 s on 16 vCPUs (AMD EPYC).", "Our DFT code, r²SCAN DFPT Γ-point phonons, permittivity and Born charges with their ground state (52 atoms, 32 k-points, further k-points of its own for the field's response): 7.3 min on 16 vCPUs (AMD EPYC).", "pydefect, finite-size charge corrections, 15 runs: 2 to 4 s each on 4 vCPUs, summing to 38 s.", "Its runs, timed or not, include those on the perfect crystal, and the semilocal search for the defect's structures."]}}